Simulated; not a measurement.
{"formula": "Y4Au3Al", "space_group": "Pmm2", "property": "optical response and colour of a metal", "method": {"name": "r²SCAN", "program": "dft", "known_error": "In our tests on 21 metals, its reflectance near 633 nm missed the measured one by 4 percentage points in the median, but by 19 to 28 in copper, TiN and AuAl₂, and in an earlier test by 38 in VN."}, "notes": ["The spectrum is that of independent particles, without local fields or spin–orbit coupling. The free electrons' damping isn't calculated, but taken as 0.1 eV. The transitions between bands are smeared by 0.1 eV, and their lifetimes, which would smooth peaks and dips, are left out.", "A reflectance is a flat surface's at normal incidence, and the colour is that of its mirror reflection in daylight. They and ε are means over polarisations. The film is free-standing and has that mean ε, and the sunlight is AM1.5G. The sphere is far smaller than the wavelength, and a value for a range is a mean over photon energy.", "r²SCAN puts the filled d bands of Au too high, so any transitions from them begin too low, in a true metal by some tenths of an eV.", "The lowest plasmon is taken as the first energy at which ε₁ rises through zero with an ε₂ under 2, or under 5 if that zero is sharp. The strongest peak of energy loss can lie far higher. Over 8 eV ε₁ often grazes zero, so the plasmon can be many eV wide, and another zero could have counted. Its energy hasn't been tested against measurement."], "structure": {"cell": {"a": 3.773, "b": 4.575, "c": 11.166}, "sites": [["Y", "1a", 0, 0, 0], ["Y", "1b", 0, 0.5, 0.2941], ["Y", "1c", 0.5, 0, 0.5069], ["Y", "1d", 0.5, 0.5, 0.7827], ["Au", "1a", 0, 0, 0.7313], ["Au", "1b", 0, 0.5, 0.5603], ["Au", "1c", 0.5, 0, 0.2224], ["Al", "1d", 0.5, 0.5, 0.0729]], "relaxed_in": "r²SCAN", "starting_structure": "a calculated one from the Alexandria database"}, "values": {"unscreened_plasma_energy_of_free_electrons_eV": 2.93, "least_unscreened_plasma_energy_over_polarisations_eV": 1.69, "polarisation_of_plasmon_and_onset": "along a", "lowest_plasmon_eV": 12.75, "interband_onset_eV": null, "reflectance_percent": {"450 nm": 45, "550 nm": 57, "633 nm": 61, "650 nm": 61}, "permittivity_at_633_nm": {"ε1": -7.6, "ε2": 14}, "interband_ε2": {"0.5 eV": 66, "0.75 eV": 41, "1 eV": 36, "1.25 eV": 32, "1.5 eV": 22, "2 eV": 13, "3 eV": 5.0, "5 eV": 7.3}, "plasmonic_quality_−ε1/ε2_at_633_nm": 0.53, "colour_CIELAB": {"L*": 80, "a*": -1, "b*": 12, "C*": 12}, "sunlight_absorbed_by_an_opaque_piece_percent": 40, "daylight_through_a_10_nm_film_percent": 38, "width_of_hyperbolic_range_eV": 0.0, "absorption_of_a_small_sphere_in_water_um2_per_um3": {"400 to 700 nm": 31, "700 to 1350 nm": 5.6}, "mean_interband_ε2_from_800_to_2500_nm": 37}, "ground_state": {"method": "r²SCAN", "program": "dft", "energy_above_hull_meV_per_atom": 25, "magnetic_order": "none"}, "notes_on_the_results": {"notes": ["The free electrons' plasma energy is 2.93 eV (4.1 along a, 2.5 along b and 1.7 along c). The plasmon is given for light polarised along a, where the crystal conducts best. That polarisation's ε₁ first rises through zero at 3.39 eV, but with an ε₂ of 4.5 that is too damped to count as a plasmon. With such a loss a zero counts only if its width is under a fifth of its energy, and this one's width is 1.55 eV. The lowest zero that is sharp, or has little loss, is the plasmon at 12.75 eV.", "Up to 8 eV, the mean ε₂ of the transitions between bands has a local peak of 7.6 at 4.6 eV. For light polarised along a, the ε₂ of the transitions between bands is already over 1 at 0.3 eV, the lowest energy that is looked at, so no onset is given. A clear window, in which it stays under 1 just above the plasmon, is looked for only where the plasmon lies under 5 eV.", "At 633 nm, depending on the polarisation, it reflects 61% along a, 57% along b and 65% along c, a contrast of 9 points by the unrounded values.", "Between 0.5 and 5 eV, a small sphere of it in water absorbs with its most prominent peak at 2.88 eV, where its cross-section for each volume is 48 μm² per μm³ and ε is −4.0 + 5.0i for the polarisation that absorbs most. The sphere's plasmon needs ε₁ near −3.5 and a small ε₂.", "From 2.59 eV to 3.39 eV, ε₁ is negative for one polarisation and positive for another, and that is the widest of several such stretches. But to count as hyperbolic it has to be larger in size than ε₂ in both, and no such range is 0.05 eV wide. Within that stretch it comes nearest at 3.06 eV, where ε is −2.0 + 4.4i along a, 2.9 + 6.6i along b and 0.30 + 4.5i along c."]}, "run_times": {"this_property": ["r²SCAN single point with independent-particle optics (8 atoms, 324 k-points, 74 empty bands, k·p interpolation between the k-points): 57 min on 4 vCPUs (AMD EPYC)."]}}